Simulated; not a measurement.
{"formula": "Rb2CaPbCl6", "space_group": "P2_1/c", "property": "spin–orbit splittings at the band edges", "method": {"name": "r²SCAN with spin–orbit coupling", "program": "dft", "known_error": "In our tests on 11 semiconductors with no atom heavier than tellurium, r²SCAN's split-off energies were typically 5% under the measured ones (in Carrier and Wei, arXiv:cond-mat/0403409), while its gaps are usually too narrow, and its spin splittings have had only one test against measurement (Sakano et al., arXiv:1205.3005)."}, "notes": ["The bands, and so the gap, were made self-consistent with spin–orbit coupling, with no atom moved.", "The crystal has an inversion, which with time reversal keeps every level twofold, so no band's spins are split.", "Coordinates of k are in the reciprocal axes of the conventional cell.", "The remaining notes are on the crystal's structure and ground state.", "Without spin–orbit coupling, the gap in r²SCAN+rVV10 of a halide of Tl or Pb is typically about 10% too narrow.", "With spin–orbit coupling a gap in r²SCAN+rVV10 is usually too narrow, so it needn't be nearer the real one than the gap without."], "structure": {"cell": {"a": 7.372, "b": 7.817, "c": 13.03, "beta": 124.51}, "sites": [["Rb", "4e", 0.2252, 0.0732, 0.7495], ["Ca", "2a", 0, 0, 0], ["Pb", "2d", 0.5, 0, 0.5], ["Cl", "4e", 0.1352, 0.2046, 0.4513], ["Cl", "4e", 0.2542, 0.6901, 0.4526], ["Cl", "4e", 0.3377, 0.0227, 0.2428]], "relaxed_in": "r²SCAN+rVV10", "starting_structure": "a calculated one from the Alexandria database"}, "values": {"r²SCAN_gap_without_the_coupling_eV": 4.86, "r²SCAN_gap_with_the_coupling_eV": 3.96, "valence_top_at": "zone-boundary point k = (0, 0.5, 0.5)", "conduction_bottom_at": "zone-boundary point k = (0.5, 0, −1)", "valence_spin_splitting_meV": 0, "valence_spin_splitting_coefficient_α_eV_Å": 0, "conduction_spin_splitting_meV": 0, "conduction_spin_splitting_coefficient_α_eV_Å": 0}, "ground_state": {"method": "r²SCAN+rVV10", "program": "dft", "energy_above_hull_meV_per_atom": 18, "magnetic_order": "none"}, "notes_on_the_results": {"notes": ["Without the coupling, the conduction edge at the zone-boundary point k = (0.5, 0, −1) has three levels within 158 meV. With it, the second pair of levels there lies 61 meV higher than the first, and the third 1.28 eV higher. The closest fit to one threefold level has a split-off energy of 1.25 eV, with the reverse of the coupling's sign in p orbitals. That doesn't count as a value, since without the coupling another level lies only 79 meV beyond them, and may be among those pairs.", "Without the coupling, the valence edge isn't a threefold level that lies clear of the other bands, so it gets no split-off energy."]}, "run_times": {"this_property": ["r²SCAN single point (20 atoms, 18 k-points): 17 s on 4 vCPUs (Intel Xeon).", "r²SCAN single point (20 atoms, 72 k-points): 22 s on 16 vCPUs (Intel Xeon).", "r²SCAN single point with band energies, 2 runs (20 atoms, 18 k-points): 23 s (bands at 47 k-points) and 28 s (bands at 55 k-points) on 16 vCPUs (Intel Xeon).", "r²SCAN+SOC single point with band energies (20 atoms, 18 k-points, with a search for the band edges over many further k-points): 47 s on 16 vCPUs (Intel Xeon).", "Together these used 33 vCPU-minutes."]}}